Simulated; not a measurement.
{"formula": "Cs3Y3NpSe8", "space_group": "R-3m", "property": "relaxed structure and formation energy", "method": {"name": "r²SCAN+rVV10", "program": "dft", "known_error": "On compounds of Pa to Cm in our tests, with or without rVV10, it missed over 50 measured formation enthalpies by 0.07 to 0.08 eV per atom and 147 volumes by 2.2% on average."}, "notes": ["A learned potential took the relaxation's first steps, and DFT finished it. No distortion of lower symmetry was looked for, except any that an order of spins or orbitals brings, so the crystal may be unstable against one.", "The values with spin–orbit coupling rest on a further run, with no atom moved and the spins started along c. All the others leave it out. With Pa to Cm we haven't tested the coupling's effect on the formation energy against measurement, and it can differ much between functionals and between programs.", "The hull is built from a list of measured and predicted phases of these elements, in the same method. Most of those were relaxed by a learned potential and then loosely by DFT, which in a few left the potential's cell as it was.", "In our tests the cohesive energies of 22 transition metals missed by 0.4 eV per atom on average, and a compound carries its elements' errors in proportion.", "In our tests the cohesive energies of Th to Cm missed by up to 1 eV per atom.", "A label such as Se1 counts that element's sites, in the structure's order.", "The formation energy is relative to bcc Cs, hcp Y (ferromagnetic in r²SCAN+rVV10, unlike the real metal; the moments lower that metal by about 40 meV per Y atom), α-Np and trigonal Se.", "Our list of phases has no other structure of this formula, so none was compared.", "A partly filled 5f shell has several states in r²SCAN, and a calculation can end in one that is up to 0.1 eV per atom above the lowest, with another gap and another ranking of the magnetic orders.", "The moments on neptunium are the spins alone, without the orbital moment, which opposes the spin and is usually as large or larger. The real moments on neptunium, and their order, may be quite different, or they may vanish.", "Neptunium has no stable isotope, so this crystal is radioactive.", "With spin–orbit coupling a gap in r²SCAN+rVV10 is usually too narrow, so it needn't be nearer the real one than the gap without.", "r²SCAN+rVV10 can choose the wrong magnetic order, or give one to a crystal that really has none."], "values": {"formation_energy_eV_per_atom": -1.965, "energy_above_hull_meV_per_atom": 1, "cohesive_energy_eV_per_atom": 4.76, "band_gap_eV": 1.29, "gap_is_direct": false, "least_direct_gap_eV": 1.49, "density_g_per_cm3": 5.01, "volume_Å3_per_atom": 33.88, "magnetic_order": "ferromagnetic", "kind_of_order_is_decided_in_this_method": true, "net_moment_μB_per_formula_unit": 3.0, "formation_energy_with_spin_orbit_eV_per_atom": -1.962, "band_gap_with_spin_orbit_eV": 1.15, "dimensions_of_bonding": 3, "is_polar": false, "nearest_neighbours_Å": {"Np–Se": 2.84, "Y–Se": 2.87, "Cs–Se": 3.58}, "neighbours": {"Cs": "6 Se at 3.58 Å", "Y": "6 Se (2 at 2.87 and 4 at 2.88 Å) [YSe₆ octahedron, angles 86 to 94°]", "Np": "6 Se at 2.84 Å [NpSe₆ octahedron]", "Se1": "3 Y at 2.87 Å and 3 Cs at 3.58 Å", "Se2": "1 Np at 2.84 Å, 2 Y at 2.88 Å and 2 Cs at 3.58 Å"}, "lowest_mixture_of_other_formulas": [{"formula": "Cs2Y2NpSe6", "space_group": "C2/m", "share_of_atoms": 0.733, "formation_energy_eV_per_atom": -1.937, "structure_is_from": "Alexandria"}, {"formula": "CsYSe2", "space_group": "R-3m", "share_of_atoms": 0.267, "formation_energy_eV_per_atom": -2.045, "structure_is_by_analogy": true}], "energy_above_that_mixture_meV_per_atom": 1}, "structure": {"cell": {"a": 8.339, "c": 25.317}, "sites": [["Cs", "9d", 0.5, 0, 0.5], ["Y", "9e", 0.5, 0, 0], ["Np", "3a", 0, 0, 0], ["Se", "6c", 0, 0, 0.2716], ["Se", "18h", 0.1649, 0.8351, 0.0614]], "relaxed_in": "r²SCAN+rVV10", "before_relaxation": {"source": "a calculated one from the Alexandria database", "space_group": "R-3m", "cell": {"a": 8.436, "c": 25.591}, "sites": [["Cs", "9d", 0.5, 0, 0.5], ["Y", "9e", 0.5, 0, 0], ["Np", "3a", 0, 0, 0], ["Se", "6c", 0, 0, 0.2719], ["Se", "18h", 0.1645, 0.8355, 0.0606]]}}, "notes_on_the_results": {"notes": ["Through its 6 Se, Y shares edges with 4 Y and 2 Np. Through its 6 Se, Np shares edges with 6 Y. That count leaves out Cs.", "The relaxed crystal is itself among the listed phases, one from Alexandria.", "The band gap is indirect, from Γ to the zone-boundary point k = (0, 0.5, 1). Both edges of the gap belong to the majority spin. The least direct gap within one spin lies at the zone-boundary point k = (0, 0.5, 1). r²SCAN puts the filled 5f levels of neptunium too high and the empty ones too low, so the real gap may be much wider than r²SCAN's. Here k is in the reciprocal axes of the conventional cell."]}, "run_times": {"relaxation_and_ground_state": ["The learned potential PET-OMat, first guess at the structure, which DFT may not use (15 atoms): 9 s on 4 vCPUs (AMD EPYC).", "r²SCAN+rVV10 single point, 2 runs (15 atoms, 25 k-points, spin-polarised): 55 s (light settings) and 1.7 min on 4 vCPUs (Intel Xeon).", "r²SCAN+rVV10 single point, 11 runs (spin-polarised): from 38 s (15 atoms, 108 k-points, light settings) to 8.1 min (15 atoms, 84 k-points) on 16 vCPUs, summing to 27 min.", "r²SCAN+rVV10 relaxation, 4 runs (spin-polarised): from 1.7 min (15 atoms, 108 k-points, 5 steps) to 7.5 min (30 atoms, 50 k-points, 4 steps) on 16 vCPUs, summing to 16 min.", "r²SCAN+rVV10 single point with band energies, 3 runs (15 atoms, spin-polarised): from 94 s (16 k-points, bands at 13 k-points) to 7.7 min (84 k-points, bands at 66 k-points) on 16 vCPUs, summing to 13 min.", "r²SCAN+rVV10+SOC single point with band energies, 2 runs (15 atoms, 16 k-points): 1.9 min (bands at 13 k-points) and 20 min (with a search for the band edges over many further k-points) on 16 vCPUs (AMD EPYC).", "Together these used 21 vCPU-hours."]}}